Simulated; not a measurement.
{"formula": "TlRuBr6", "space_group": "C2/m", "property": "relaxed structure and formation energy", "method": {"name": "r²SCAN+rVV10", "program": "our DFT code", "known_error": "On layered crystals in our tests, it missed measured formation enthalpies by 0.08 eV per atom and volumes by 1.9% on average. Its competing phases and elements may have used any of our builds. Put on one zero, their energies agreed within 0.13 meV per atom in nine of ten, but about one magnetic run in fifty ended in another state."}, "notes": ["A learned potential took the relaxation's first steps, and DFT finished it. No distortion of lower symmetry was looked for, except any that an order of spins or orbitals brings, so the crystal may be unstable against one.", "The values with spin–orbit coupling rest on a further run, with no atom moved and the spins started along c. All the others leave it out. In our tests on six compounds, our DFT code and VASP differed by 0.01 eV per atom on average in the coupling's effect on the formation energy.", "The hull is built from a list of measured and predicted phases of these elements, in the same method. Most of those were relaxed by a learned potential and then loosely by DFT, which in a few left the potential's cell as it was.", "In our tests the cohesive energies of 22 transition metals missed by 0.4 eV per atom on average, and a compound carries its elements' errors in proportion.", "Without spin–orbit coupling, which lowers free atoms of Tl, Pb, Bi and Po, the cohesive energy is too high.", "A label such as Br1 counts that element's sites, in the structure's order.", "The formation energy is relative to hcp Tl, hcp Ru and solid Br₂.", "Our list of phases has no other structure of this formula, so none was compared.", "Its gap is called direct or indirect in the zone of the magnetic cell, which is twice as large as the crystal's primitive cell and folds its bands.", "Without a U, the gap in r²SCAN+rVV10 of a compound with moments on an open d shell can be several times too narrow.", "The magnetic orders were compared without spin–orbit coupling, which is strong on Ru, and can change which is lowest.", "r²SCAN+rVV10 can choose the wrong magnetic order, or give one to a crystal that really has none."], "caution": "Some of these results are doubtful; see the notes after them.", "values": {"formation_energy_eV_per_atom": -0.458, "energy_above_hull_meV_per_atom": 38, "cohesive_energy_eV_per_atom": 2.7, "band_gap_eV": 0.36, "gap_is_direct": false, "least_direct_gap_eV": 0.42, "density_g_per_cm3": 5.65, "volume_Å3_per_atom": 28.86, "magnetic_order": "antiferromagnetic", "kind_of_order_is_decided_in_this_method": true, "net_moment_μB_per_formula_unit": 0.0, "formation_energy_with_spin_orbit_eV_per_atom": -0.447, "band_gap_with_spin_orbit_eV": 0.36, "dimensions_of_bonding": 2, "is_polar": false, "nearest_neighbours_Å": {"Ru–Br": 2.48, "Tl–Br": 2.75}, "neighbours": {"Tl": "6 Br (4 at 2.75 and 2 at 2.97 Å) [TlBr₆ octahedron, angles 80 to 100°]", "Ru": "6 Br (2 at 2.48 and 4 at 2.49 Å) [RuBr₆ octahedron]", "Br1": "1 Ru at 2.48 Å and 1 Tl at 2.97 Å (Ru–Br–Tl 178°)", "Br2": "1 Ru at 2.49 Å and 1 Tl at 2.75 Å (Ru–Br–Tl 95°)"}, "shortest_distances_of_other_pairs_Å": {"Tl–Ru": 3.86}, "lowest_mixture_of_other_formulas": [{"formula": "RuBr4", "space_group": "Pbca", "share_of_atoms": 0.469, "formation_energy_eV_per_atom": -0.344, "structure_is_by_analogy": true}, {"formula": "Tl2RuBr6", "space_group": "P2_1/c", "share_of_atoms": 0.281, "formation_energy_eV_per_atom": -0.677, "structure_is_from": "Alexandria"}, {"formula": "TlBr3", "space_group": "C2/m", "share_of_atoms": 0.25, "formation_energy_eV_per_atom": -0.577, "structure_is_by_analogy": true}], "energy_above_that_mixture_meV_per_atom": 38}, "structure": {"cell": {"a": 6.693, "b": 10.969, "c": 6.665, "beta": 109.34}, "sites": [["Tl", "2a", 0, 0, 0], ["Ru", "2d", 0, 0.5, 0.5], ["Br", "4i", 0.2665, 0, 0.722], ["Br", "8j", 0.2235, 0.3387, 0.7304]], "relaxed_in": "r²SCAN+rVV10", "before_relaxation": {"source": "a calculated one from the Alexandria database", "space_group": "C2/m", "cell": {"a": 6.865, "b": 11.752, "c": 6.869, "beta": 109.39}, "sites": [["Tl", "2a", 0, 0, 0], ["Ru", "2d", 0, 0.5, 0.5], ["Br", "4i", 0.2708, 0, 0.7166], ["Br", "8j", 0.2206, 0.3494, 0.7255]]}}, "notes_on_the_results": {"notes": ["Through its 6 Br, Tl shares edges with 2 Ru, and corners with 2 Ru. Through its 6 Br, Ru shares edges with 2 Tl, and corners with 2 Tl.", "The strongest bonds, judged by their lengths, form layers, and the shortest contact between those is Br–Br at 3.73 Å.", "In its magnetic order, a distortion strains the crystal by up to 0.7% and shifts atoms by up to 0.06 Å, which is averaged out in the structure that is given.", "Spin–orbit coupling changes the gap by at most a third, and on average narrows the direct gaps by under a third of the least one, so the bands are taken not to be inverted by it."]}, "run_times": {"relaxation_and_ground_state": ["The learned potential PET-MAD, first guess at the structure, which DFT may not use (8 atoms): 14 s on 4 vCPUs (AMD EPYC).", "Our DFT code, r²SCAN+rVV10 single point, 6 runs (8 atoms): from 12 s (84 k-points, light settings) to 29 s (84 k-points, spin-polarised, light settings) on 4 vCPUs (Intel Xeon), summing to 2.1 min.", "Our DFT code, r²SCAN+rVV10 single point, 9 runs (spin-polarised, light settings): from 7 s (16 atoms, 48 k-points) to 27 s (32 atoms, 36 k-points) on 16 vCPUs, summing to 2.5 min.", "Our DFT code, r²SCAN+rVV10 relaxation, 5 runs (spin-polarised): from 19 s (16 atoms, 108 k-points, 2 steps) to 83 s (16 atoms, 48 k-points, 9 steps) on 16 vCPUs, summing to 3.9 min.", "Our DFT code, r²SCAN+rVV10 single point with band energies, 4 runs (16 atoms, spin-polarised): from 18 s (32 k-points, bands at 17 k-points) to 69 s (108 k-points, bands at 187 k-points) on 16 vCPUs (Intel Xeon), summing to 3.2 min.", "Our DFT code, r²SCAN+rVV10+SOC single point with band energies, 2 runs (16 atoms, 32 k-points): 67 s (with a search for the band edges over many further k-points) and 72 s (bands at 17 k-points) on 16 vCPUs (Intel Xeon).", "Together these used 3.3 vCPU-hours."]}}